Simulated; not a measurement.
{"formula": "Li2MgBr4", "space_group": "Cmmm", "property": "relaxed structure and formation energy", "method": {"name": "r²SCAN", "program": "dft", "known_error": "On oxides and halides in our tests, it missed measured formation enthalpies by 0.07 eV per atom and volumes by 1% on average. Its competing phases and elements may have used any of our builds. Put on one zero, their energies agreed within 0.13 meV per atom in nine of ten, but about one magnetic run in fifty ended in another state."}, "notes": ["A learned potential took the relaxation's first steps, and DFT finished it. No distortion of lower symmetry was looked for, except any that an order of spins or orbitals brings, so the crystal may be unstable against one.", "The hull is built from a list of measured and predicted phases of these elements, in the same method. Most of those were relaxed by a learned potential and then loosely by DFT, which in a few left the potential's cell as it was.", "A label such as Br1 counts that element's sites, in the structure's order.", "The formation energy is relative to bcc Li, hcp Mg and solid Br₂.", "The gap of a halide in r²SCAN is typically 25 to 35% too narrow, by our tests."], "values": {"formation_energy_eV_per_atom": -1.729, "energy_above_hull_meV_per_atom": 2, "cohesive_energy_eV_per_atom": 3.18, "band_gap_eV": 5.41, "gap_is_direct": true, "least_direct_gap_eV": 5.41, "density_g_per_cm3": 3.58, "volume_Å3_per_atom": 23.71, "magnetic_order": "none", "dimensions_of_bonding": 3, "is_polar": false, "nearest_neighbours_Å": {"Mg–Br": 2.67, "Li–Br": 2.74}, "neighbours": {"Li": "6 Br (4 at 2.74 and 2 at 2.76 Å) [LiBr₆ octahedron, angles 87 to 93°]", "Mg": "6 Br (2 at 2.67 and 4 at 2.68 Å) [MgBr₆ octahedron]", "Br1": "2 Mg at 2.68 Å and 2 Li at 2.76 Å", "Br2": "1 Mg at 2.67 Å and 4 Li at 2.74 Å"}, "shortest_distances_of_other_pairs_Å": {"Li–Li": 3.86, "Mg–Mg": 3.86, "Li–Mg": 3.89}, "lowest_mixture_of_other_formulas": [{"formula": "LiBr", "space_group": "P6_3mc", "share_of_atoms": 0.571, "formation_energy_eV_per_atom": -1.743, "structure_is_from": "the Materials Project"}, {"formula": "MgBr2", "space_group": "P-3m1", "share_of_atoms": 0.429, "formation_energy_eV_per_atom": -1.716, "structure_is_from": "the Materials Project"}], "energy_above_that_mixture_meV_per_atom": 2}, "structure": {"cell": {"a": 7.791, "b": 11.025, "c": 3.864}, "sites": [["Li", "4e", 0.25, 0.25, 0], ["Mg", "2c", 0.5, 0, 0.5], ["Br", "4g", 0.2615, 0, 0], ["Br", "4j", 0, 0.2579, 0.5]], "relaxed_in": "r²SCAN", "before_relaxation": {"source": "a calculated one from the Materials Project", "space_group": "Cmmm", "cell": {"a": 7.751, "b": 10.956, "c": 3.865}, "sites": [["Li", "4e", 0.25, 0.25, 0], ["Mg", "2c", 0.5, 0, 0.5], ["Br", "4g", 0.2602, 0, 0], ["Br", "4j", 0, 0.2565, 0.5]]}}, "notes_on_the_results": {"notes": ["Through its 6 Br, Li shares edges with 4 Li and 4 Mg, and corners with 6 Li (Li–Br–Li 176°). Through its 6 Br, Mg shares edges with 8 Li and 2 Mg.", "The LiBr in the mixture lies 7 meV per atom below its usual form, which is in space group Fm-3m (COD 9008664).", "Learned potentials relaxed some other structures of this formula and put them higher, and DFT didn't calculate them, so one may still be lower. The nearest are in space groups Pnma and Imma, and are estimated to lie about 45 and 50 meV per atom higher.", "The relaxed crystal is itself among the listed phases, one from the Materials Project, and the Materials Project or the COD lists a sample in its space group.", "No moments survive from a start with parallel spins.", "The band gap is direct, at Γ."]}, "run_times": {"relaxation_and_ground_state": ["r²SCAN single point, 2 runs (7 atoms): 7 s (54 k-points, spin-polarised) and 9 s (240 k-points) on 4 vCPUs (AMD EPYC).", "r²SCAN relaxation (7 atoms, 54 k-points, 4 steps): 8 s on 4 vCPUs (AMD EPYC).", "r²SCAN single point with band energies, 2 runs (7 atoms, 54 k-points): 6 s (bands at 5 k-points) and 9 s (bands at 81 k-points) on 4 vCPUs (AMD EPYC).", "Together these used 2.6 vCPU-minutes."]}}